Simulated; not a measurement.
{"formula": "Ba2PrSbO6", "space_group": "R-3", "property": "electronic permittivity and Born charges", "method": {"name": "HSE06 perturbation theory, with the ions held, on the structure from r²SCAN", "program": "our DFT code", "known_error": "In our tests of HSE06 on 19 crystals without moments, the electronic permittivity was typically 2% from the measured one, and at worst 35% too low, but no tested crystal had 4f in the core."}, "notes": ["The indices and the reflectance, at normal incidence, hold well below the gap and above the vibrations, and the polarisability is by Clausius and Mossotti's relation. A single permittivity is a mean over directions, and the single index and the reflectance follow from the mean electronic permittivity. The principal indices are listed lowest first, and the birefringence is their spread.", "Tensors have x along a and y in the plane of a and b, and a Born tensor is that of the atom at its site's listed position, with a row for each direction of the field.", "The structure's stability wasn't tested in HSE06.", "The values leave out spin–orbit coupling.", "The remaining notes are on the crystal's structure and ground state.", "Pr is calculated as trivalent, with its 4f electrons held in the core, so their moment and levels are left out. Its PAW file is pslibrary's, regenerated with an added f projector that was set by agreement with VASP.", "Pr's filled 4f level can really lie above the anions' bands, and narrow the gap greatly.", "The gap in r²SCAN is usually too narrow, unless a real 4f level lies inside it.", "The ground state's values with spin–orbit coupling are our DFT code's without it, plus the changes that VASP finds in r²SCAN, since our DFT code can't add it with our PAW files that hold 4f electrons in the core."], "structure": {"cell": {"a": 6.116, "c": 14.831}, "sites": [["Ba", "6c", 0, 0, 0.2514], ["Pr", "3a", 0, 0, 0], ["Sb", "3b", 0, 0, 0.5], ["O", "18f", 0.0296, 0.4686, 0.2441]], "relaxed_in": "r²SCAN", "starting_structure": "a calculated one from the Materials Project"}, "values": {"electronic_permittivity": 3.85, "refractive_index": 1.96, "principal_refractive_indices": [1.95, 1.967, 1.967], "birefringence": 0.017, "reflectance_below_the_gap": 0.105, "electronic_polarisability_Å3_per_formula_unit": 18.6, "electronic_permittivity_tensor": [[3.87, 0, 0], [0, 3.87, 0], [0, 0, 3.8]], "born_charges_e": [{"site": "Ba", "mean": 2.69, "tensor": [[2.73, 0, 0], [0, 2.73, 0], [0, 0, 2.6]]}, {"site": "Pr", "mean": 4.36, "tensor": [[4.42, -0.16, 0], [0.16, 4.42, 0], [0, 0, 4.22]]}, {"site": "Sb", "mean": 5.05, "tensor": [[5.03, 0.12, 0], [-0.12, 5.03, 0], [0, 0, 5.08]]}, {"site": "O", "mean": -2.46, "tensor": [[-2.68, -0.41, 0.59], [-0.42, -2.29, 0.38], [0.62, 0.36, -2.42]]}]}, "ground_state": {"method": "r²SCAN", "program": "our DFT code", "energy_above_hull_meV_per_atom": 0, "magnetic_order_without_4f_moments": "none"}, "notes_on_the_results": {"notes": ["The field's first k-mesh was too coarse, so HSE06's response is from a finer one."]}, "run_times": {"this_property": ["Our DFT code, HSE06 single point (10 atoms, 16 k-points): 18 s on 16 vCPUs (AMD EPYC).", "Our DFT code, HSE06 DFPT permittivity and Born charges with their ground state, 2 runs (10 atoms): 2.4 min (16 k-points) and 4.2 min (4×4×4 k-mesh) on 16 vCPUs (AMD EPYC).", "Together these used 1.8 vCPU-hours."]}}